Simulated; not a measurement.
{"formula": "K2SrCeSe4", "space_group": "P2/m", "property": "electric field gradients and quadrupole couplings", "method": {"name": "r²SCAN+rVV10", "program": "dft", "known_error": "In our tests on 74 crystals, 83 quadrupole couplings of various elements lay typically 10% from the measured ones, and within 25% four times in five, though small ones can be far off."}, "notes": ["The gradients are for atoms at rest. Vzz is the tensor's principal value of largest size. A coupling is the size of eQVzz/h, for the isotope's tabulated quadrupole moment Q (Stone, IAEA, INDC(NDS)-0833, 2021). A site's number counts its element's sites in the structure's order.", "Spin–orbit coupling is left out, which can move the gradients at and beside Ce. In our tests it moved some heavy elements' by next to nothing, and Bi's in Bi₂Se₃ by over half.", "The remaining notes are on the crystal's structure and ground state.", "r²SCAN leaves the 4f electron of trivalent Ce at the Fermi level, which can make an insulator a metal. A partly filled 4f shell has several states in r²SCAN, and a calculation can end in one that is up to 0.1 eV per atom above the lowest."], "caution": "Some of these results are doubtful; see the notes after them.", "values": {"sites": {"K1": {"Vzz_1e21_V_per_m2": -0.81, "asymmetry": 0.6, "Vzz_axis": "at 45° to its shortest bond (to Se)", "isotope": "39K", "quadrupole_coupling_size_MHz": 1.18, "highest_NQR_line_MHz": 0.622}, "K2": {"Vzz_1e21_V_per_m2": -1.32, "asymmetry": 0.56, "Vzz_axis": "at 44° to its shortest bond (to Se)", "isotope": "39K", "quadrupole_coupling_size_MHz": 1.93, "highest_NQR_line_MHz": 1.01}, "Sr": {"Vzz_1e21_V_per_m2": 2.73, "asymmetry": 0.57, "isotope": "87Sr", "quadrupole_coupling_size_MHz": 20.1, "highest_NQR_line_MHz": 3.27}, "Ce": {"Vzz_1e21_V_per_m2": 8.16, "asymmetry": 0.91}, "Se1": {"Vzz_1e21_V_per_m2": 3.59, "asymmetry": 0.64}, "Se2": {"Vzz_1e21_V_per_m2": -5.11, "asymmetry": 0.01}}}, "structure": {"cell": {"a": 7.556, "b": 4.368, "c": 7.915, "beta": 108.34}, "sites": [["K", "1a", 0, 0, 0], ["K", "1e", 0.5, 0.5, 0], ["Sr", "1f", 0, 0.5, 0.5], ["Ce", "1g", 0.5, 0, 0.5], ["Se", "2m", 0.2623, 0, 0.7138], ["Se", "2n", 0.281, 0.5, 0.2903]], "relaxed_in": "r²SCAN+rVV10", "starting_structure": "a calculated one from the Alexandria database"}, "ground_state": {"method": "r²SCAN+rVV10", "program": "dft", "energy_above_hull_meV_per_atom": 13, "magnetic_order": "none"}, "notes_on_the_results": {"notes": ["Where the asymmetry is near 1, Vzz's sign and axis say little.", "The remaining notes are on the crystal's structure and ground state.", "At its size, the gap in r²SCAN+rVV10 is typically 20 to 40% too narrow, by our tests, and can be under half the real one.", "Its Ce comes out tetravalent, with no moment, which is doubtful in a compound without N, O, F or Cl: in our tests Ce was trivalent in all 30 such compounds that had a gap and a measured structure, though most of their formulas ask for that. So the real crystal, if it exists, may have moments on Ce, and then a narrower gap or none, whatever the method's usual error."]}, "run_times": {"this_property": ["r²SCAN+rVV10 single point with electric field gradients (8 atoms, 144 k-points): 44 s on 4 vCPUs (Intel Xeon)."]}}